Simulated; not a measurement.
{"formula": "LaTa2Co9", "space_group": "R-3m", "property": "magnetic ground state among collinear orders", "method": {"name": "r²SCAN", "program": "dft", "known_error": "On metals of V to Ni other than oxides and halides in our tests, it told rightly whether a magnet has a net moment or is an antiferromagnet in 82 of 96, made strong magnets' net moments 14% too large on average, and gave moments to 13 of 22 that have no magnetic order. Its competing phases and elements may have used any of our builds. Put on one zero, their energies agreed within 0.13 meV per atom in nine of ten, but about one magnetic run in fifty ended in another state."}, "notes": ["The moments are spins alone, and a site's is that within a sphere whose radius is about 0.4 of its atom's shortest bond.", "A label such as Co1 counts that element's sites, in the structure's order.", "The values with spin–orbit coupling rest on a further run, with no atom moved and the spins started along c. All the others leave it out.", "r²SCAN puts the magnetic metals Cr, Fe and Co too low in energy beside many of their compounds, so one that has been made can seem unstable, most of all where that element is among its competing phases.", "Plain r²SCAN's moments in the antiferromagnetic metals that we tested were about right where the measured ones are large, but 1 to 2 μB too high where those are about 2 μB or less. Plain r²SCAN also gives moments, small or large, to many metals that have no magnetic order."], "caution": "Some of these results are doubtful; see the notes after them.", "values": {"magnetic_order": "antiferromagnetic", "kind_of_order_is_decided_in_this_method": false, "net_moment_μB_per_formula_unit": 0.0, "site_moments_μB": {"La": [0.19, -0.19], "Ta": [0.17, -0.17], "Co1": [1.39, -1.39], "Co2": [1.7, -1.7, 1.66, -1.66], "Co3": [1.69, -1.69, 1.63, -1.63]}, "with_spin_orbit": {"sizes_of_spin_moments_μB": {"La": 0.19, "Ta": 0.17, "Co": {"from": 1.4, "to": 1.7}}}, "without_it_on_the_same_k_points": {"sizes_of_spin_moments_μB": {"La": 0.19, "Ta": 0.17, "Co": {"from": 1.4, "to": 1.7}}}, "list_of_orders": [{"order": "parallel spins", "energy_meV_per_magnetic_atom": 0}, {"order": "the ground state's order (spins opposed in half of the Co1–Co3 pairs at 2.37 Å, none of the Co2–Co3 pairs at 2.46 Å and none at 2.53 Å)", "energy_meV_per_magnetic_atom": 2.8}, {"order": "spins opposed in half of the Co1–Co3 pairs at 2.37 Å, half of the Co2–Co3 pairs at 2.46 Å and half at 2.53 Å", "energy_meV_per_magnetic_atom": 63}, {"order": "spins opposed in all of the Co1–Co3 pairs at 2.37 Å, all of the Co2–Co3 pairs at 2.46 Å and all at 2.53 Å", "energy_meV_per_magnetic_atom": 124}]}, "structure": {"cell": {"a": 4.84, "c": 23.833}, "sites": [["La", "3a", 0, 0, 0], ["Ta", "6c", 0, 0, 0.1456], ["Co", "3b", 0, 0, 0.5], ["Co", "6c", 0, 0, 0.331], ["Co", "18h", 0.1654, 0.8346, 0.2463]], "relaxed_in": "r²SCAN", "starting_structure": "a guess, made by putting other elements into a known structure and scaling its cell"}, "ground_state": {"method": "r²SCAN", "program": "dft", "energy_above_hull_meV_per_atom": 105}, "notes_on_the_results": {"notes": ["By their coarse meshes of k-points, the list's energies can be several meV off.", "The magnetic order is undecided, since the lowest states are too close to rank with confidence. One of them has a net moment of 13.3 μB per formula unit, and the values are for another. Spins are opposed in half of the Co1–Co3 pairs at 2.36 Å and in none of the Co3–Co3 pairs at 2.40 Å.", "This is the lowest state found from 15 collinear starts. The list's distances and energies, per Co, are from rougher runs with fewer k-points, on the structure relaxed from parallel spins. With the two compared states relaxed and with the full k-points, this state lies 1.0 meV per Co below parallel spins. The list leaves out further states, from +67 up.", "In its magnetic order, a distortion shifts atoms by up to 0.04 Å, which is averaged out in the structure that is given."]}}